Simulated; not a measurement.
{"formula": "YB4", "space_group": "P4/mbm", "property": "relaxed structure and ground state", "method": {"name": "PBE0", "program": "dft", "in_general": "The crystal is relaxed with density functional theory in a plane-wave PAW code, using PBE0, a hybrid functional with a quarter of exact exchange, with spin. DFT starts from a learned potential's guess (PET-MAD or PET-OMat) where that lies near the starting structure, and from the starting structure too where the guess goes far. A few collinear magnetic orders are tried wherever a moment survives, and the relaxation keeps the starting symmetry unless such an order lowers it. All this is at 0 K, for perfectly ordered crystals, without zero-point energy, spin–orbit coupling, a Hubbard U or long-range dispersion forces. Here r²SCAN relaxes each crystal first and searches its magnetic orders. PBE0 then relaxes it again on a coarser k-mesh, and its energy is corrected to the usual mesh by the change that r²SCAN shows between the two. In HSE06, where we tested it, that leaves an error of about 2 meV per atom in an insulator, and up to 20 in a metal. Where both functionals give a crystal no moments and a gap of over 0.15 eV, and r²SCAN shows that the coarser mesh displaces its structure, that is corrected in the same way."}, "notes": ["PBE0 began from r²SCAN's result, and ran on a coarser k-mesh. Its energy is corrected to the usual mesh by the change that r²SCAN shows between the two, which in a metal leaves it uncertain by 5 to 20 meV per atom."], "values": {"volume_Å3_per_atom": 10.04, "density_g_per_cm3": 4.37, "formation_energy_eV_per_atom": -0.634, "band_gap_eV": 0.0, "magnetic_order": "none"}, "structure": {"cell": {"a": 7.077, "c": 4.008}, "sites": [["Y", "4g", 0.1819, 0.6819, 0], ["B", "4e", 0, 0, 0.2042], ["B", "4h", 0.4133, 0.9133, 0.5], ["B", "8j", 0.0386, 0.1756, 0.5]], "relaxed_in": "PBE0", "starting_structure": "a calculated one from the Materials Project", "before_relaxation": {"space_group": "P4/mbm", "cell": {"a": 7.104, "c": 4.019}, "sites": [["Y", "4g", 0.1823, 0.6823, 0], ["B", "4e", 0, 0, 0.203], ["B", "4h", 0.4128, 0.9128, 0.5], ["B", "8j", 0.0383, 0.1758, 0.5]]}}, "notes_on_the_results": {"notes": ["Relaxed YB₄: space group P4/mbm, 20 atoms in the primitive cell, 10.04 Å³ per atom, 4.37 g/cm³", "Neighbours: Y has 18 B at 2.72 to 3.06 Å and 5 Y (1 at 3.64 and 4 at 3.67 Å). B1 has 5 B (1 at 1.64 and 4 at 1.74 Å) and 4 Y at 2.72 Å. B2 has 3 B (2 at 1.72 and 1 at 1.73 Å) and 6 Y (4 at 2.84 and 2 at 3.06 Å). B3 has 5 B (1 at 1.72, 2 at 1.74 and 2 at 1.80 Å) and 4 Y (2 at 2.73 and 2 at 2.82 Å).", "Formation energy: −0.634 eV per atom, from hcp Y (space group P6_3/mmc, ferromagnetic in the lowest state that our search found in PBE0, unlike the real metal) and α-rhombohedral B (space group R-3m).", "Magnetism: no moments.", "r²SCAN had relaxed the crystal to 10.13 Å³ per atom.", "Band gap (PBE0): none, so it is a metal."]}, "run_times": {"this_calculation": ["r²SCAN single point, 4 runs (20 atoms): from 7 s (54 k-points) to 17 s (160 k-points, light settings) on 4 vCPUs, summing to 44 s.", "r²SCAN single point, 2 runs (20 atoms, 432 k-points): 7 to 23 s each on 16 vCPUs.", "r²SCAN relaxation (20 atoms, 180 k-points, 5 steps): 8 s on 16 vCPUs (AMD EPYC).", "PBE0 relaxation (20 atoms, 54 k-points, 5 steps): 80 s on 16 vCPUs (AMD EPYC).", "Together these used 34 vCPU-minutes."]}}